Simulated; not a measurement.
{"defect": "a dangling bond on Si, backed by three O", "passivant": "H", "place": "3.6 Å into the amorphous SiO₂ from interface 2, stretched Si(001) under SiO₂", "stack": "SiO₂ on stretched Si(001)", "series": ["one dangling bond's passivants (at H113, a dangling bond on Si, backed by three O) in a stack of SiO₂ on stretched Si(001), by the passivant", "H on the dangling bonds in a stack of SiO₂ on stretched Si(001)", "H, at the dangling bond that H113 leaves in a stack of SiO₂ on Si(001) (model 3), and in stacks of the same bonding, by the stack's biaxial strain"], "model": "The clean cell has 208 atoms and is 11.1 × 11.1 Å in the plane. It repeats 18 Å of Si and 12 Å of amorphous SiO₂, with no vacuum. In the plane the Si is stretched by 1.5% from r²SCAN's lattice constant (a = 5.444 Å), and the oxide with it. The film is one small, fully bonded network of about 2.1 g/cm³, which stands in for the glass. The channel's atoms with one, two and three bonds to O number 2, 5 and 2 at interface 1, and 2, 5 and 0 at interface 2. The cell has the bonds of a model of SiO₂ on Si(001). That is one of 48 networks that were annealed by switching bonds under a model of springs, with six H atoms on chosen sorts of site. The learned potential PET-MAD relaxed the lowest, and r²SCAN chose among eight for a low energy, a clean gap, a small field in the channel and a usual density. The cell was aged until 47 anneals and pushes with PET-MAD proposed nothing that r²SCAN put 0.01 eV lower. r²SCAN then relaxed its atoms and its period. A real interface has many local structures, and this is only one. The disorder of so small a cell leaves a built-in field of about 0.5 V/nm in the film, in HSE06, which shifts its levels with depth.", "method": "Plane-wave PAW DFT in our DFT code, with waves that fade out about a cutoff of 510 eV and end at 561, the one k-point (¼, ¼, ¼) and 0.01 eV of Gaussian smearing. The meta-GGA r²SCAN and the screened hybrid HSE06 each relaxed all the atoms, at a fixed lattice. The learned potential PET-MAD, which knows no charge, relaxed 12 starts of the bare defect and 13 with the passivant, and proposed their forms. Rough neutral single points, and then the relaxed states' orbitals, suggested which charges could be stable with the Fermi level between about -1.6 and 2.5 eV on HSE06's scale below. No charge past ±4 was tried, nor past ±2 in a cell that differs from the clean one only by an O atom or an added H. r²SCAN relaxed the likeliest forms, and any that were built by rule, with the charge +1, 0 or −1 when bare and 0 with the passivant. In each charge that the passivated one held, it also relaxed any new form among the lowest two that another learned potential found from those forms and 32 or more distortions. HSE06 relaxed the lowest of them, and further starts. Each charge's lowest state was then solved again with a free spin and a search for lower electronic states. A charge counts only if it stays at the defect, and its periodic images are removed by this study's own solution of Komsa and Pasquarello's model for layered dielectrics. The single points are only of the charges that HSE06 holds. So small a cell can't show a shallow level. A layer's band edges are calculated apart, in the same functional on a k-mesh, and lined up by the potential at its inner atoms. They are the bulk material's, and lack a thin layer's confinement, though a monolayer's are those of the lone sheet. A crystal's have r²SCAN's shift from spin–orbit coupling, which nothing else has, and a glass's lie in the tails of its bands. No energy has vibrations or temperature.", "known_errors": "Against 10 measured activation energies of H₂'s reaction with dangling bonds and of the H's loss, with zero-point terms, HSE06 was 0.35 eV off on average (16% of their size). That missed our marks, but beat predicting no change between like cases. The others' mean misses were: HISS 0.36 eV (17%), r²SCAN 0.39 eV (18%). At the Si and Ge of a channel, its barriers counted from H₂ in the gas were on average 0.33 eV too low (21%), and its energies to free an H atom 0.48 eV too high (18%). Some of the measured barriers count from H₂ dissolved in the oxide, which could move that first error by 0.1 eV (6%) either way. Those are all in Si, SiGe, SiC or SiO₂, and no other material's, passivant's or step's energy was checked. r²SCAN's anharmonic X–H stretches were on average 2.6% from 12 measured ones, some of them on free surfaces. That failed our check, as it did no better between like cases than predicting no change. Against 10 measured levels of dangling bonds at Si and SiC under SiO₂, HSE06 was 0.58 eV off on average (28% of the gap). That failed our check, as it did no better between like cases than predicting no change. On Si its +1/0 levels were on average 0.31 eV too low (28%), and its 0/−1 levels 0.13 eV too high (12%). Against 46 measured levels of main-group defects in bulk crystals, placed in the middle of such stacks' channels, HSE06 gave a value for 43, and was 0.13 eV off on average (7% of the gap). That missed our marks, but beat predicting no change between like cases. Against 24 measured levels of transition metals placed likewise, HSE06 was 0.18 eV off on average (13% of the gap). That passed our check. Against 9 measured levels in insulators, which are less surely assigned, HSE06 gave a value for 7, and was 0.54 eV off on average (8% of the insulator's calculated gap), mostly too low. That missed our marks, but beat predicting no change between like cases. Against 36 measured valence offsets at insulators, HSE06 was 0.73 eV off on average (36% of their size), mostly too low. That missed our marks, but beat predicting no change between like cases. HSE06's isotropic hyperfine couplings were a median of 22% from 9 measured ones. That missed our marks, but beat predicting no change between like cases. A 4×4 k-mesh moved r²SCAN's formation energies of seven defects by up to 0.03 eV (about 1%) in a stack on Si that is 12 Å wide, and a Si vacancy's by 0.18 eV (about 5%) in one of 11 Å. The search for forms had one round unless the method says two, and it can miss a lower one, above all in a glass. After one round, a harder search put some charge over 0.1 eV lower in r²SCAN in 18 of 70 random defects, by 0.55 eV on average (19% of those formation energies) and up to 1.3. After two, a third round did so in 8 of 50 others, by 0.47 eV on average (23% of those formation energies) and up to 1.0. A state with fewer than two unpaired electrons had our DFT code's light search for lower electronic states, and its standard one lowered none of 180 such states. In 139 defects, VASP's r²SCAN levels on the same structures differed by 0.02 eV on average (0.8% of the first layer's HSE06 gap). In 73 cases drawn at random, a wider search from another seed found a passivated form over 0.1 eV lower in r²SCAN for 21, by up to 3.44 eV (74% of its binding energy). In 69 cases, VASP's r²SCAN binding energy on the same structures differed by 0.03 eV on average (0.5%).", "notes": ["The passivated site is the clean stack's own, which was built round this H.", "In each charge the search preferred forms in which the passivant stays as a cap on that atom. One with other bonds can be lower.", "The lone interstitial: In HSE06's charge +1 it brings the new bond O114–H209.", "Bare: In r²SCAN the search found a lower electronic state for charge −1, whose energy is given without a relaxation of its own.", "Bare: The defect may have further levels in its own layer's wider gap, since a charge whose orbital lies in the bands of Si can't be kept on it here.", "Bare: At a level outside the gap of Si, one of the two charges would in time give its carrier to those bands. It stays at the defect here, since this thin cell's gap is wider or its own atoms hold it.", "With the passivant: No other charge was run, as no form had an orbital at the defect that could take one in that range. This cell can't show a shallow level.", "With the passivant: The defect may have further levels in its own layer's wider gap, since a charge whose orbital lies in the bands of Si can't be kept on it here."], "conventions": "Edges, levels and orbitals count from each functional's own valence edge of Si, where that layer comes nearest to the bare defect, though a lone interstitial inside that layer counts from the edge at its own place. A built-in field makes that edge vary with depth, which moves any energy that changes the charge. A binding energy is what it takes to remove the passivant, and a reaction energy is negative where passivation gives energy off. An energy at an edge or at mid-gap has the Fermi level there in Si, and each defect in its lowest held charge. Atoms keep their numbers in the clean stack, added ones follow those, and z runs across the layers. Each near atom is at its periodic image nearest the defect, so a bond may cross the cell's edge. An IAO charge is an atom's charge in our DFT code's intrinsic atomic orbitals.", "band_edges_eV": {"HSE06": {"Si": {"valence": 0.0, "conduction": 0.88}, "amorphous SiO₂": {"valence": -4.05, "conduction": 3.43}}, "HISS": {"Si": {"valence": 0.0, "conduction": 1.14}, "amorphous SiO₂": {"valence": -4.55, "conduction": 3.99}}, "TASK": {"Si": {"valence": 0.0, "conduction": 0.73}, "amorphous SiO₂": {"valence": -3.82, "conduction": 4.68}}, "r²SCAN": {"Si": {"valence": 0.0, "conduction": 0.51}, "amorphous SiO₂": {"valence": -3.45, "conduction": 2.91}}, "G₀W₀ from HSE06, in the bulk crystal, on HSE06's scale, with no like correction to the defect's levels": {"known_error": "G₀W₀'s edges aren't shown to be better than the hybrids'. It has no vertex terms or vibrations, its gap of Si is 1.41 eV, or 26% over the 1.12 measured at room temperature, and a start from r²SCAN made seven crystals' gaps 6 to 15% narrower.", "Si": {"valence": -0.55, "conduction": 0.61}}}, "binding_energy_eV": {"against a free H atom": {"with both in charge 0": {"HSE06": 4.22, "HISS": 4.29, "r²SCAN": 4.22}, "at the valence edge": {"HSE06": 4.22, "HISS": 4.12, "r²SCAN": 4.22}, "at mid-gap": {"HSE06": 4.22, "HISS": 4.29, "r²SCAN": 4.22}, "at the conduction edge": {"HSE06": 4.22, "HISS": 4.29, "r²SCAN": 4.22}}, "against interstitial H, as found at one place 5.2 Å into the amorphous SiO₂": {"at the valence edge, where HSE06 gives that the charge +1": {"HSE06": 2.49, "r²SCAN": 2.76}, "at mid-gap, where HSE06 gives that the charge +1": {"HSE06": 2.93, "r²SCAN": 3.02}, "at the conduction edge, where HSE06 gives that the charge +1": {"HSE06": 3.36, "r²SCAN": 3.27}}}, "reaction_energy_at_mid-gap_eV": {"exchanging atoms with H₂ molecules": {"HSE06": -1.96, "HISS": -2.03, "r²SCAN": -1.89}}, "effect on the gap of Si": {"bare, it is neutral across the gap; with the passivant, it is neutral across the gap": ["HSE06", "r²SCAN"], "bare, it has a deep level in the gap; with the passivant, it is neutral across the gap": ["HISS"]}, "lowest_held_charges_as_the_Fermi_level_rises_through_that_gap": {"bare": {"HSE06": ["0"], "HISS": ["+1", "0"], "TASK": ["0"], "r²SCAN": ["0"]}, "passivated": {"HSE06": ["0"], "HISS": ["0"], "r²SCAN": ["0"]}}, "charge_transition_levels_eV": {"bare": {"+1/0": {"HSE06": -0.01, "HISS": 0.17, "TASK": -0.41, "r²SCAN": -0.34}, "0/−1": {"TASK": 1.63}}, "passivated": "No deep level was found."}, "agreement_of_the_functionals": {"spread_of_the_binding_energy_at_mid-gap": "0.07 eV, or 2% of HSE06's binding energy", "all_give_the_reaction_with_the_elements_one_sign": true, "all_give_one_effect_on_the_gap": false}, "bare_at_mid-gap_in_HSE06": [{"charge": "0", "net_spin_moment_mu_B": 1, "atoms": [{"atom": "Si112", "bonds_angstrom": {"O195": 1.626, "O199": 1.636, "O151": 1.653}, "bond_angles_degrees": [105.6, 109.5, 114.1], "iao_charge": 1.4, "iao_charge_in_the_clean_stack": 1.59}], "largest_move_of_a_host_atom_angstrom": {"within 5 Å": 0.02, "beyond": 0.01}, "hirshfeld_spins": {"Si112": 0.7}, "hyperfine_couplings_MHz": [{"atom": "Si112", "isotope": "Si-29", "isotropic": -1182.9, "principal_values": [-1293.6, -1127.7, -1127.4]}, {"atom": "O199", "isotope": "O-17", "isotropic": -92.4, "principal_values": [-114.3, -82.2, -80.7]}, {"atom": "O195", "isotope": "O-17", "isotropic": -72.8, "principal_values": [-92.9, -63.3, -62.2]}, {"atom": "O151", "isotope": "O-17", "isotropic": -66.7, "principal_values": [-91.7, -54.7, -53.6]}], "localised_orbitals": [{"eV": -0.92, "spin": "up", "filling": 1.0, "share_on_the_near_atoms": 0.55, "largest_shares": {"Si112": 0.35, "O151": 0.06, "O199": 0.06}}], "included_correction_for_periodic_images_eV": 0.0}], "passivated_in_HSE06": [{"charge": "0", "net_spin_moment_mu_B": 0, "atoms": [{"atom": "Si112", "bonds_angstrom": {"H113": 1.467, "O195": 1.619, "O199": 1.629, "O151": 1.644}, "bond_angles_degrees": [106.1, 107.8, 108.9, 109.9, 110.3, 114.0], "iao_charge": 1.59, "iao_charge_in_the_clean_stack": 1.59}, {"atom": "H113", "bonds_angstrom": {"Si112": 1.467}, "iao_charge": -0.18, "iao_charge_in_the_clean_stack": -0.18}], "distances_across_the_defect_angstrom": {"Si112–H113": 1.47}, "largest_move_of_a_host_atom_angstrom": {"within 5 Å": 0.01, "beyond": 0.0}, "included_correction_for_periodic_images_eV": 0.0, "near_atoms_angstrom": {"H113": [0.33, 0.57, -0.32], "Si112": [-0.33, -0.57, 0.32], "O199": [-1.37, 0.01, 1.43], "O195": [-1.14, -1.44, -0.79], "O151": [0.82, -1.58, 0.93], "Si130": [2.13, -2.33, 0.34], "O143": [3.05, -1.16, -0.34], "Si121": [-1.86, -1.96, -2.12], "Si129": [-2.34, 0.84, 2.43], "O145": [-1.77, -0.82, -3.26], "O164": [1.64, -3.42, -0.75], "O178": [0.66, 3.69, 1.22], "O189": [-3.01, 2.15, 1.72], "O162": [-1.75, 3.74, 0.09], "O202": [2.87, 2.45, 1.68], "O154": [-1.53, 1.32, 3.74], "O205": [0.87, -1.6, 4.06], "O176": [-3.39, -2.28, -1.79], "O160": [-1.13, -3.28, 3.21]}}], "hydrogen's_vibrations_in_r²SCAN": {"charge": "0", "stretches_with_only_that_bond's_atoms_moving_per_cm": [{"bond": "Si112–H113", "length_angstrom": 1.467, "with_H": {"harmonic": 2297, "anharmonic_fundamental": 2230}, "with_D": {"harmonic": 1653, "anharmonic_fundamental": 1618}}], "harmonic_modes_of_its_H_with_all_other_atoms_held_per_cm": [815, 856, 2260], "their_zero_point_energy_eV": {"H": 0.244, "D": 0.172}}, "run_times": ["r²SCAN relaxation in our DFT code, 8 runs (207 to 208 atoms): 33 to 431 s each on 16 vCPUs (AMD EPYC, Intel Xeon).", "search of the defect's forms with the learned potential PET-MAD, 5 runs (207 to 209 atoms): 187 to 429 s each on 16 vCPUs (AMD EPYC, Intel Xeon).", "r²SCAN single point with a search for lower states in our DFT code, 4 runs (207 to 208 atoms): 78 to 762 s each on 16 vCPUs (AMD EPYC, Intel Xeon).", "r²SCAN rough single points on the proposed forms in our DFT code, 11 runs (207 to 209 atoms): 18 to 98 s each on 16 vCPUs (AMD EPYC, Intel Xeon).", "HSE06 relaxation in our DFT code (208 atoms): 215 s on 16 vCPUs (AMD EPYC).", "HSE06 single point with a search for lower states in our DFT code, 4 runs (207 to 208 atoms): 25 to 62 s each on one H200.", "HSE06 relaxation in our DFT code, 3 runs (207 atoms): 17 to 28 s each on one H200.", "HISS single point with a search for lower states in our DFT code, 4 runs (207 to 208 atoms): 41 to 60 s each on one H200.", "TASK single point with a search for lower states in our DFT code, 4 runs (207 to 208 atoms): 73 to 370 s each on 16 vCPUs (AMD EPYC, Intel Xeon).", "r²SCAN relaxation in our DFT code, 30 runs (208 to 209 atoms): 9 to 31 s each on one H100.", "relaxations with a learned potential, and not DFT, 8 runs (208 to 209 atoms): 3 to 13 s each on one shared H100.", "r²SCAN single point with a search for lower states in our DFT code, 4 runs (208 to 209 atoms): 9 to 12 s each on one H100.", "HSE06 relaxation in our DFT code, 4 runs (208 to 209 atoms): 12 to 21 s each on one H100.", "HSE06 single point with a search for lower states in our DFT code, 4 runs (208 to 209 atoms): 25 to 30 s each on one H100.", "HISS single point with a search for lower states in our DFT code (208 atoms): 52 s on one H100.", "r²SCAN displacements of hydrogen in our DFT code (208 atoms): 253 s on 16 vCPUs (AMD EPYC)."]}